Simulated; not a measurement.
{"series": "A molecule breaks one of a surface atom's bonds (the etchant: FNO; the proton's relay: none; the atom's end groups: F₂; the atom's bonds to the solid: 2; the kind of bond: one to the solid)", "what_changes": "the surface and its site", "about": "These values are gathered from the members' own records, and the series may have further members that aren't given here. A pair of members is compared in the methods that have both. The methods disagree on it if two put it in opposite orders, each by more than any stated margin, and it's otherwise too close to tell if one is within that margin. Signs are counted likewise. A percentage is null where the mean size is within the margin. Agreement between methods doesn't show that they're right.", "quantities": [{"quantity": "the barrier from the lowest earlier minimum on the surface to the saddle, in eV", "methods_and_checks": ["Plane-wave PAW DFT on slabs in VASP 6.6.1, with no zero-point terms. A learned potential proposed the structures, r²SCAN+rVV10 converged them, and any other method is a single point on those. Where 17 saddles from the same search were set against experiments, mostly for small molecules on silicon and metals, r²SCAN+rVV10's energy from the gas was off by 0.38 eV on average (70% of their mean size), and too low in 16. Against seven measured activation energies of eliminations from silanes, halodisilanes and germanes in the gas, r²SCAN+rVV10 with zero-point terms was off by 0.18 eV on average (8%), and missed our mark on the changes between like reactions (0.28 eV off, or about 100% of their mean size). On those molecules ωB97M-V (7%) and CCSD(T) (5%) met our marks. The highest step of one atom's removal didn't predict the measured activation energies of eight whole etches of Si and SiO₂, and missed our mark. Three of those, all by halogens or their atoms, had a stage for which no path to a stable product was found, and the other five were off by 0.8 eV on average (about 80%). These checks, and any counts of repeated searches, are from calculations in our DFT code, another code. The quickest 26 of 28 steps that were searched afresh in both codes had the same sort of outcome, though in one a search found only a part of the path. Their r²SCAN+rVV10 barriers and other energies differed by a mean 0.018 eV (under 2%), and by at most 0.05 eV but for two reaction energies (0.13 and 0.28 eV), whose searches probably found different products. The other 2 weren't compared. RPBE has no dispersion term, so can put a state that dispersion binds, as it does a large adsorbed molecule, far too high. The methods' agreement is therefore also counted without it. A value “on a cluster” is a hybrid's on the slab, corrected to the named method on a cluster that is cut from it, and so isn't independent of that hybrid's."], "members": [{"member": "amorphous SiO₂ with 4.1 F per nm²; site 2; (*O)₂SiF₂; bond to *O (a back bond)", "note": "Its own record lists a doubt.", "r²SCAN+rVV10": 0.36, "CCSD(T) on a cluster": 0.4, "HSE06-D3(BJ)": 0.46, "rev-vdW-DF2": 0.4, "RPBE": 0.59, "ωB97M-V on a cluster": 0.42}, {"member": "α-quartz SiO₂(0001) with 9.7 F per nm²; site 1; (*O)₂SiF₂; bond to *O (a back bond)", "note": "Its own record lists a doubt.", "r²SCAN+rVV10": 0.64, "CCSD(T) on a cluster": 0.86, "HSE06-D3(BJ)": 0.85, "rev-vdW-DF2": 0.7, "RPBE": 1.19, "ωB97M-V on a cluster": 0.82}, {"member": "α-quartz SiO₂(0001) with 9.7 geminal silanols per nm²; site 1; (*O)₂SiF₂; bond to *O (a back bond)", "note": "Its own record lists a doubt.", "r²SCAN+rVV10": 0.94, "CCSD(T) on a cluster": 1.07, "HSE06-D3(BJ)": 1.15, "rev-vdW-DF2": 1.04, "RPBE": 1.55, "ωB97M-V on a cluster": 1.11}], "agreement": {"margin": 0.03, "all methods but CCSD(T) on a cluster and RPBE and ωB97M-V on a cluster": {"on_each_member's_sign": {"agree": 3, "disagree": 0}, "on_each_pair's_order": {"agree": 3, "disagree": 0}}, "all methods": {"on_each_member's_sign": {"agree": 3, "disagree": 0}, "on_each_pair's_order": {"agree": 3, "disagree": 0}}, "HSE06-D3(BJ) against r²SCAN+rVV10": {"on_each_member's_sign": {"agree": 3, "disagree": 0}, "on_each_pair's_order": {"agree": 3, "disagree": 0}, "mean_difference": 0.173, "mean_absolute_difference_as_percent_of_the_mean_size": 26.8, "mean_absolute_difference_in_changes_between_members_as_percent_of_their_mean_size": 19.0}, "rev-vdW-DF2 against r²SCAN+rVV10": {"on_each_member's_sign": {"agree": 3, "disagree": 0}, "on_each_pair's_order": {"agree": 3, "disagree": 0}, "mean_difference": 0.0667, "mean_absolute_difference_as_percent_of_the_mean_size": 10.3, "mean_absolute_difference_in_changes_between_members_as_percent_of_their_mean_size": 10.3}, "CCSD(T) on a cluster against r²SCAN+rVV10": {"on_each_member's_sign": {"agree": 3, "disagree": 0}, "on_each_pair's_order": {"agree": 3, "disagree": 0}, "mean_difference": 0.13, "mean_absolute_difference_as_percent_of_the_mean_size": 20.1, "mean_absolute_difference_in_changes_between_members_as_percent_of_their_mean_size": 31.0}, "RPBE against r²SCAN+rVV10": {"on_each_member's_sign": {"agree": 3, "disagree": 0}, "on_each_pair's_order": {"agree": 3, "disagree": 0}, "mean_difference": 0.463, "mean_absolute_difference_as_percent_of_the_mean_size": 71.6, "mean_absolute_difference_in_changes_between_members_as_percent_of_their_mean_size": 65.5}, "ωB97M-V on a cluster against r²SCAN+rVV10": {"on_each_member's_sign": {"agree": 3, "disagree": 0}, "on_each_pair's_order": {"agree": 3, "disagree": 0}, "mean_difference": 0.137, "mean_absolute_difference_as_percent_of_the_mean_size": 21.1, "mean_absolute_difference_in_changes_between_members_as_percent_of_their_mean_size": 20.7}}}, {"quantity": "the largest rise on the whole way from the reactants to the products, any desorption included, in eV", "methods_and_checks": ["Plane-wave PAW DFT on slabs in VASP 6.6.1, with no zero-point terms. A learned potential proposed the structures, r²SCAN+rVV10 converged them, and any other method is a single point on those. Where 17 saddles from the same search were set against experiments, mostly for small molecules on silicon and metals, r²SCAN+rVV10's energy from the gas was off by 0.38 eV on average (70% of their mean size), and too low in 16. Against seven measured activation energies of eliminations from silanes, halodisilanes and germanes in the gas, r²SCAN+rVV10 with zero-point terms was off by 0.18 eV on average (8%), and missed our mark on the changes between like reactions (0.28 eV off, or about 100% of their mean size). On those molecules ωB97M-V (7%) and CCSD(T) (5%) met our marks. The highest step of one atom's removal didn't predict the measured activation energies of eight whole etches of Si and SiO₂, and missed our mark. Three of those, all by halogens or their atoms, had a stage for which no path to a stable product was found, and the other five were off by 0.8 eV on average (about 80%). These checks, and any counts of repeated searches, are from calculations in our DFT code, another code. The quickest 26 of 28 steps that were searched afresh in both codes had the same sort of outcome, though in one a search found only a part of the path. Their r²SCAN+rVV10 barriers and other energies differed by a mean 0.018 eV (under 2%), and by at most 0.05 eV but for two reaction energies (0.13 and 0.28 eV), whose searches probably found different products. The other 2 weren't compared. RPBE has no dispersion term, so can put a state that dispersion binds, as it does a large adsorbed molecule, far too high. The methods' agreement is therefore also counted without it. A value “on a cluster” is a hybrid's on the slab, corrected to the named method on a cluster that is cut from it, and so isn't independent of that hybrid's."], "members": [{"member": "amorphous SiO₂ with 4.1 F per nm²; site 2; (*O)₂SiF₂; bond to *O (a back bond)", "note": "Its own record lists a doubt.", "r²SCAN+rVV10": 0.36, "CCSD(T) on a cluster": 0.4, "HSE06-D3(BJ)": 0.46, "rev-vdW-DF2": 0.4, "RPBE": 0.76, "ωB97M-V on a cluster": 0.42}, {"member": "α-quartz SiO₂(0001) with 9.7 F per nm²; site 1; (*O)₂SiF₂; bond to *O (a back bond)", "note": "Its own record lists a doubt.", "r²SCAN+rVV10": 0.64, "CCSD(T) on a cluster": 0.86, "HSE06-D3(BJ)": 0.85, "rev-vdW-DF2": 0.7, "RPBE": 1.34, "ωB97M-V on a cluster": 0.82}, {"member": "α-quartz SiO₂(0001) with 9.7 geminal silanols per nm²; site 1; (*O)₂SiF₂; bond to *O (a back bond)", "note": "Its own record lists a doubt.", "r²SCAN+rVV10": 0.94, "CCSD(T) on a cluster": 1.07, "HSE06-D3(BJ)": 1.15, "rev-vdW-DF2": 1.04, "RPBE": 1.55, "ωB97M-V on a cluster": 1.11}], "agreement": {"margin": 0.03, "all methods but CCSD(T) on a cluster and RPBE and ωB97M-V on a cluster": {"on_each_member's_sign": {"agree": 3, "disagree": 0}, "on_each_pair's_order": {"agree": 3, "disagree": 0}}, "all methods": {"on_each_member's_sign": {"agree": 3, "disagree": 0}, "on_each_pair's_order": {"agree": 3, "disagree": 0}}, "HSE06-D3(BJ) against r²SCAN+rVV10": {"on_each_member's_sign": {"agree": 3, "disagree": 0}, "on_each_pair's_order": {"agree": 3, "disagree": 0}, "mean_difference": 0.173, "mean_absolute_difference_as_percent_of_the_mean_size": 26.8, "mean_absolute_difference_in_changes_between_members_as_percent_of_their_mean_size": 19.0}, "rev-vdW-DF2 against r²SCAN+rVV10": {"on_each_member's_sign": {"agree": 3, "disagree": 0}, "on_each_pair's_order": {"agree": 3, "disagree": 0}, "mean_difference": 0.0667, "mean_absolute_difference_as_percent_of_the_mean_size": 10.3, "mean_absolute_difference_in_changes_between_members_as_percent_of_their_mean_size": 10.3}, "CCSD(T) on a cluster against r²SCAN+rVV10": {"on_each_member's_sign": {"agree": 3, "disagree": 0}, "on_each_pair's_order": {"agree": 3, "disagree": 0}, "mean_difference": 0.13, "mean_absolute_difference_as_percent_of_the_mean_size": 20.1, "mean_absolute_difference_in_changes_between_members_as_percent_of_their_mean_size": 31.0}, "RPBE against r²SCAN+rVV10": {"on_each_member's_sign": {"agree": 3, "disagree": 0}, "on_each_pair's_order": {"agree": 3, "disagree": 0}, "mean_difference": 0.57, "mean_absolute_difference_as_percent_of_the_mean_size": 88.1, "mean_absolute_difference_in_changes_between_members_as_percent_of_their_mean_size": 51.7}, "ωB97M-V on a cluster against r²SCAN+rVV10": {"on_each_member's_sign": {"agree": 3, "disagree": 0}, "on_each_pair's_order": {"agree": 3, "disagree": 0}, "mean_difference": 0.137, "mean_absolute_difference_as_percent_of_the_mean_size": 21.1, "mean_absolute_difference_in_changes_between_members_as_percent_of_their_mean_size": 20.7}}}, {"quantity": "the saddle's energy from the gas, in eV", "methods_and_checks": ["Plane-wave PAW DFT on slabs in VASP 6.6.1, with no zero-point terms. A learned potential proposed the structures, r²SCAN+rVV10 converged them, and any other method is a single point on those. Where 17 saddles from the same search were set against experiments, mostly for small molecules on silicon and metals, r²SCAN+rVV10's energy from the gas was off by 0.38 eV on average (70% of their mean size), and too low in 16. Against seven measured activation energies of eliminations from silanes, halodisilanes and germanes in the gas, r²SCAN+rVV10 with zero-point terms was off by 0.18 eV on average (8%), and missed our mark on the changes between like reactions (0.28 eV off, or about 100% of their mean size). On those molecules ωB97M-V (7%) and CCSD(T) (5%) met our marks. The highest step of one atom's removal didn't predict the measured activation energies of eight whole etches of Si and SiO₂, and missed our mark. Three of those, all by halogens or their atoms, had a stage for which no path to a stable product was found, and the other five were off by 0.8 eV on average (about 80%). These checks, and any counts of repeated searches, are from calculations in our DFT code, another code. The quickest 26 of 28 steps that were searched afresh in both codes had the same sort of outcome, though in one a search found only a part of the path. Their r²SCAN+rVV10 barriers and other energies differed by a mean 0.018 eV (under 2%), and by at most 0.05 eV but for two reaction energies (0.13 and 0.28 eV), whose searches probably found different products. The other 2 weren't compared. RPBE has no dispersion term, so can put a state that dispersion binds, as it does a large adsorbed molecule, far too high. The methods' agreement is therefore also counted without it. A value “on a cluster” is a hybrid's on the slab, corrected to the named method on a cluster that is cut from it, and so isn't independent of that hybrid's."], "members": [{"member": "amorphous SiO₂ with 4.1 F per nm²; site 2; (*O)₂SiF₂; bond to *O (a back bond)", "note": "Its own record lists a doubt.", "r²SCAN+rVV10": 0.0, "CCSD(T) on a cluster": 0.13, "HSE06-D3(BJ)": 0.21, "rev-vdW-DF2": 0.11, "RPBE": 0.76, "ωB97M-V on a cluster": 0.16}, {"member": "α-quartz SiO₂(0001) with 9.7 F per nm²; site 1; (*O)₂SiF₂; bond to *O (a back bond)", "note": "Its own record lists a doubt.", "r²SCAN+rVV10": 0.39, "CCSD(T) on a cluster": 0.71, "HSE06-D3(BJ)": 0.73, "rev-vdW-DF2": 0.55, "RPBE": 1.34, "ωB97M-V on a cluster": 0.67}, {"member": "α-quartz SiO₂(0001) with 9.7 geminal silanols per nm²; site 1; (*O)₂SiF₂; bond to *O (a back bond)", "note": "Its own record lists a doubt.", "r²SCAN+rVV10": 0.47, "CCSD(T) on a cluster": 0.72, "HSE06-D3(BJ)": 0.83, "rev-vdW-DF2": 0.65, "RPBE": 1.51, "ωB97M-V on a cluster": 0.79}], "agreement": {"margin": 0.03, "all methods but CCSD(T) on a cluster and RPBE and ωB97M-V on a cluster": {"on_each_member's_sign": {"agree": 2, "disagree": 0, "too_close_to_tell": 1}, "on_each_pair's_order": {"agree": 3, "disagree": 0}}, "all methods": {"on_each_member's_sign": {"agree": 2, "disagree": 0, "too_close_to_tell": 1}, "on_each_pair's_order": {"agree": 2, "disagree": 0, "too_close_to_tell": 1}}, "HSE06-D3(BJ) against r²SCAN+rVV10": {"on_each_member's_sign": {"agree": 2, "disagree": 0, "too_close_to_tell": 1}, "on_each_pair's_order": {"agree": 3, "disagree": 0}, "mean_difference": 0.303, "mean_absolute_difference_as_percent_of_the_mean_size": 105.8, "mean_absolute_difference_in_changes_between_members_as_percent_of_their_mean_size": 31.9}, "rev-vdW-DF2 against r²SCAN+rVV10": {"on_each_member's_sign": {"agree": 2, "disagree": 0, "too_close_to_tell": 1}, "on_each_pair's_order": {"agree": 3, "disagree": 0}, "mean_difference": 0.15, "mean_absolute_difference_as_percent_of_the_mean_size": 52.3, "mean_absolute_difference_in_changes_between_members_as_percent_of_their_mean_size": 14.9}, "CCSD(T) on a cluster against r²SCAN+rVV10": {"on_each_member's_sign": {"agree": 2, "disagree": 0, "too_close_to_tell": 1}, "on_each_pair's_order": {"agree": 2, "disagree": 0, "too_close_to_tell": 1}, "mean_difference": 0.233, "mean_absolute_difference_as_percent_of_the_mean_size": 81.4, "mean_absolute_difference_in_changes_between_members_as_percent_of_their_mean_size": 40.4}, "RPBE against r²SCAN+rVV10": {"on_each_member's_sign": {"agree": 2, "disagree": 0, "too_close_to_tell": 1}, "on_each_pair's_order": {"agree": 3, "disagree": 0}, "mean_difference": 0.917, "mean_absolute_difference_as_percent_of_the_mean_size": 319.8, "mean_absolute_difference_in_changes_between_members_as_percent_of_their_mean_size": 59.6}, "ωB97M-V on a cluster against r²SCAN+rVV10": {"on_each_member's_sign": {"agree": 2, "disagree": 0, "too_close_to_tell": 1}, "on_each_pair's_order": {"agree": 3, "disagree": 0}, "mean_difference": 0.253, "mean_absolute_difference_as_percent_of_the_mean_size": 88.4, "mean_absolute_difference_in_changes_between_members_as_percent_of_their_mean_size": 34.0}}}, {"quantity": "the adsorption energy, in eV", "methods_and_checks": ["Plane-wave PAW DFT on slabs in VASP 6.6.1, with no zero-point terms. A learned potential proposed the structures, r²SCAN+rVV10 converged them, and any other method is a single point on those. Where 17 saddles from the same search were set against experiments, mostly for small molecules on silicon and metals, r²SCAN+rVV10's energy from the gas was off by 0.38 eV on average (70% of their mean size), and too low in 16. Against seven measured activation energies of eliminations from silanes, halodisilanes and germanes in the gas, r²SCAN+rVV10 with zero-point terms was off by 0.18 eV on average (8%), and missed our mark on the changes between like reactions (0.28 eV off, or about 100% of their mean size). On those molecules ωB97M-V (7%) and CCSD(T) (5%) met our marks. The highest step of one atom's removal didn't predict the measured activation energies of eight whole etches of Si and SiO₂, and missed our mark. Three of those, all by halogens or their atoms, had a stage for which no path to a stable product was found, and the other five were off by 0.8 eV on average (about 80%). These checks, and any counts of repeated searches, are from calculations in our DFT code, another code. The quickest 26 of 28 steps that were searched afresh in both codes had the same sort of outcome, though in one a search found only a part of the path. Their r²SCAN+rVV10 barriers and other energies differed by a mean 0.018 eV (under 2%), and by at most 0.05 eV but for two reaction energies (0.13 and 0.28 eV), whose searches probably found different products. The other 2 weren't compared. RPBE has no dispersion term, so can put a state that dispersion binds, as it does a large adsorbed molecule, far too high. The methods' agreement is therefore also counted without it. A value “on a cluster” is a hybrid's on the slab, corrected to the named method on a cluster that is cut from it, and so isn't independent of that hybrid's."], "members": [{"member": "amorphous SiO₂ with 4.1 F per nm²; site 2; (*O)₂SiF₂; bond to *O (a back bond)", "note": "Its own record lists a doubt.", "r²SCAN+rVV10": -0.36, "CCSD(T) on a cluster": -0.26, "HSE06-D3(BJ)": -0.25, "rev-vdW-DF2": -0.29, "RPBE": 0.16, "ωB97M-V on a cluster": -0.26}, {"member": "α-quartz SiO₂(0001) with 9.7 F per nm²; site 1; (*O)₂SiF₂; bond to *O (a back bond)", "note": "Its own record lists a doubt.", "r²SCAN+rVV10": -0.24, "CCSD(T) on a cluster": -0.15, "HSE06-D3(BJ)": -0.12, "rev-vdW-DF2": -0.16, "RPBE": 0.15, "ωB97M-V on a cluster": -0.15}, {"member": "α-quartz SiO₂(0001) with 9.7 geminal silanols per nm²; site 1; (*O)₂SiF₂; bond to *O (a back bond)", "note": "Its own record lists a doubt.", "r²SCAN+rVV10": -0.47, "CCSD(T) on a cluster": -0.35, "HSE06-D3(BJ)": -0.32, "rev-vdW-DF2": -0.39, "RPBE": -0.04, "ωB97M-V on a cluster": -0.32}], "agreement": {"margin": 0.03, "all methods but CCSD(T) on a cluster and RPBE and ωB97M-V on a cluster": {"on_each_member's_sign": {"agree": 3, "disagree": 0}, "on_each_pair's_order": {"agree": 3, "disagree": 0}}, "all methods": {"on_each_member's_sign": {"agree": 1, "disagree": 2}, "on_each_pair's_order": {"agree": 2, "disagree": 0, "too_close_to_tell": 1}}, "HSE06-D3(BJ) against r²SCAN+rVV10": {"on_each_member's_sign": {"agree": 3, "disagree": 0}, "on_each_pair's_order": {"agree": 3, "disagree": 0}, "mean_difference": 0.127, "mean_absolute_difference_as_percent_of_the_mean_size": 35.5, "mean_absolute_difference_in_changes_between_members_as_percent_of_their_mean_size": 17.4}, "rev-vdW-DF2 against r²SCAN+rVV10": {"on_each_member's_sign": {"agree": 3, "disagree": 0}, "on_each_pair's_order": {"agree": 3, "disagree": 0}, "mean_difference": 0.0767, "mean_absolute_difference_as_percent_of_the_mean_size": 21.5, "mean_absolute_difference_in_changes_between_members_as_percent_of_their_mean_size": 4.3}, "CCSD(T) on a cluster against r²SCAN+rVV10": {"on_each_member's_sign": {"agree": 3, "disagree": 0}, "on_each_pair's_order": {"agree": 3, "disagree": 0}, "mean_difference": 0.103, "mean_absolute_difference_as_percent_of_the_mean_size": 29.0, "mean_absolute_difference_in_changes_between_members_as_percent_of_their_mean_size": 13.0}, "RPBE against r²SCAN+rVV10": {"on_each_member's_sign": {"agree": 1, "disagree": 2}, "on_each_pair's_order": {"agree": 2, "disagree": 0, "too_close_to_tell": 1}, "mean_difference": 0.447, "mean_absolute_difference_as_percent_of_the_mean_size": 125.2, "mean_absolute_difference_in_changes_between_members_as_percent_of_their_mean_size": 56.5}, "ωB97M-V on a cluster against r²SCAN+rVV10": {"on_each_member's_sign": {"agree": 3, "disagree": 0}, "on_each_pair's_order": {"agree": 3, "disagree": 0}, "mean_difference": 0.113, "mean_absolute_difference_as_percent_of_the_mean_size": 31.8, "mean_absolute_difference_in_changes_between_members_as_percent_of_their_mean_size": 26.1}}}, {"quantity": "the reaction energy, in eV", "methods_and_checks": ["Plane-wave PAW DFT on slabs in VASP 6.6.1, with no zero-point terms. A learned potential proposed the structures, r²SCAN+rVV10 converged them, and any other method is a single point on those. Where 17 saddles from the same search were set against experiments, mostly for small molecules on silicon and metals, r²SCAN+rVV10's energy from the gas was off by 0.38 eV on average (70% of their mean size), and too low in 16. Against seven measured activation energies of eliminations from silanes, halodisilanes and germanes in the gas, r²SCAN+rVV10 with zero-point terms was off by 0.18 eV on average (8%), and missed our mark on the changes between like reactions (0.28 eV off, or about 100% of their mean size). On those molecules ωB97M-V (7%) and CCSD(T) (5%) met our marks. The highest step of one atom's removal didn't predict the measured activation energies of eight whole etches of Si and SiO₂, and missed our mark. Three of those, all by halogens or their atoms, had a stage for which no path to a stable product was found, and the other five were off by 0.8 eV on average (about 80%). These checks, and any counts of repeated searches, are from calculations in our DFT code, another code. The quickest 26 of 28 steps that were searched afresh in both codes had the same sort of outcome, though in one a search found only a part of the path. Their r²SCAN+rVV10 barriers and other energies differed by a mean 0.018 eV (under 2%), and by at most 0.05 eV but for two reaction energies (0.13 and 0.28 eV), whose searches probably found different products. The other 2 weren't compared. RPBE has no dispersion term, so can put a state that dispersion binds, as it does a large adsorbed molecule, far too high. The methods' agreement is therefore also counted without it. A value “on a cluster” is a hybrid's on the slab, corrected to the named method on a cluster that is cut from it, and so isn't independent of that hybrid's."], "members": [{"member": "amorphous SiO₂ with 4.1 F per nm²; site 2; (*O)₂SiF₂; bond to *O (a back bond)", "note": "Its own record lists a doubt. It's to the lowest product found. The path's own is -0.17 eV in r²SCAN+rVV10.", "r²SCAN+rVV10": -0.23, "HSE06-D3(BJ)": -0.1, "rev-vdW-DF2": -0.14, "RPBE": 0.25}, {"member": "α-quartz SiO₂(0001) with 9.7 F per nm²; site 1; (*O)₂SiF₂; bond to *O (a back bond)", "note": "Its own record lists a doubt.", "r²SCAN+rVV10": 0.13, "CCSD(T) on a cluster": 0.3, "HSE06-D3(BJ)": 0.4, "rev-vdW-DF2": 0.29, "RPBE": 0.93, "ωB97M-V on a cluster": 0.39}, {"member": "α-quartz SiO₂(0001) with 9.7 geminal silanols per nm²; site 1; (*O)₂SiF₂; bond to *O (a back bond)", "note": "Its own record lists a doubt. It's to the lowest product found. The path's own is +0.33 eV in r²SCAN+rVV10.", "r²SCAN+rVV10": 0.26, "HSE06-D3(BJ)": 0.49, "rev-vdW-DF2": 0.47, "RPBE": 1.27}], "agreement": {"margin": 0.03, "all methods but RPBE and CCSD(T) on a cluster and ωB97M-V on a cluster": {"on_each_member's_sign": {"agree": 3, "disagree": 0}, "on_each_pair's_order": {"agree": 3, "disagree": 0}}, "all methods": {"on_each_member's_sign": {"agree": 2, "disagree": 1}, "on_each_pair's_order": {"agree": 3, "disagree": 0}}, "HSE06-D3(BJ) against r²SCAN+rVV10": {"on_each_member's_sign": {"agree": 3, "disagree": 0}, "on_each_pair's_order": {"agree": 3, "disagree": 0}, "mean_difference": 0.21, "mean_absolute_difference_as_percent_of_the_mean_size": 101.6, "mean_absolute_difference_in_changes_between_members_as_percent_of_their_mean_size": 28.6}, "rev-vdW-DF2 against r²SCAN+rVV10": {"on_each_member's_sign": {"agree": 3, "disagree": 0}, "on_each_pair's_order": {"agree": 3, "disagree": 0}, "mean_difference": 0.153, "mean_absolute_difference_as_percent_of_the_mean_size": 74.2, "mean_absolute_difference_in_changes_between_members_as_percent_of_their_mean_size": 24.5}, "RPBE against r²SCAN+rVV10": {"on_each_member's_sign": {"agree": 2, "disagree": 1}, "on_each_pair's_order": {"agree": 3, "disagree": 0}, "mean_difference": 0.763, "mean_absolute_difference_as_percent_of_the_mean_size": 369.4, "mean_absolute_difference_in_changes_between_members_as_percent_of_their_mean_size": 108.2}}}]}